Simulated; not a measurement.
{"film": "amorphous In–Zn oxide (In:Zn = 5:1)", "defect": "an oxygen vacancy", "method": "Plane-wave PAW DFT in VASP 6.6.1, with the potentials In_d, Ga_d_GW, Zn, O and H, at 450 eV, in a periodic amorphous cell of about 72 metal atoms, made self-consistent at the one k-point (¼, ¼, ¼). Each run begins with a rough one in PBEsol, which in a charged cell gives a BRMIX warning, as it starts from neutral atoms. Every run is a single point at a structure that r²SCAN relaxed in our DFT code, in a cell that a learned potential had quenched. A defect's structure is a minimum from a search about one site. It needn't be the lowest there, nor its charge the stable one. The cell has one defect for about 100 O, and a uniform background cancels any charge. Its O are matched to the perfect film's by the least movement, which also names any vacant site, and a distance from the defect is from the nearest of that site and its H. The O K edge is the absorption of X-rays by one O's 1s electron, in the dipole approximation, as the mean of three polarisations. The cell is made self-consistent, without spin, with a whole 1s electron or half of one taken from that O and from the cell, in the meta-GGA r²SCAN or LAK. With that density held, the empty levels are found at four special k-points. A line's energy is its level, plus the cost in total energy of the whole hole in the same functional, plus one constant for each method, which puts crystalline ZnO's highest peak at 537.6 eV, the median of seven published spectra, which span 1.1 eV. Lines are Gaussians, 1 eV wide at half height, and there are no vibrations or excitations of a second electron. Everything is for 528 to 548 eV. The edge is where the cross-section first reaches 0.25 Mb, the mean energy is weighted by it, and a peak is a maximum that stands out by 3% of the highest. An initial-state shift is the depth of r²SCAN's 1s level with no hole, less the mean in the perfect cell. For that, the levels of the half of the atoms that lie furthest from the defect are aligned with the perfect cell's. The O is the hydroxyl's, or at a vacancy the one within 4 Å whose level the vacancy changes most, up or down. It's compared with the O at the same site of the perfect film. A film's spectrum would be the mean over all its O. The initial-state shifts aren't corrected for the charged defect's periodic images or background. In, Ga and Zn count as bonded to O within 2.65, 2.35 and 2.5 Å, and to H within 2.45, 2.2 and 2.25, and H to O within 1.3.", "film's_making": "The film is modelled by 7 cubic, periodic and stoichiometric cells of 174 atoms, with no surface and no hydrogen of their own. A learned potential cooled each from a melt, at 30 K/ps from 1,900 to 700 K, at no pressure. Most compositions were cooled more slowly, but those like this one then tend to crystallise. 1 more of this film's cells was dropped for beginning to crystallise. r²SCAN relaxed the cells to zero pressure, though a cube keeps a shear stress of about 1 GPa, and aged them: it put a vacancy (neutral, and +2) or a proton at each O, or a hydride beside each metal atom, relaxed, undid that and relaxed again, and kept any form that was over 0.04 eV lower with no O–O or metal–metal bond. A wider search can still find lower ones. A sputtered or ALD film isn't made so, and its structure may differ.", "known_errors": "At three sites in r²SCAN with a whole hole, a 3×3×3 mesh in place of the four k-points changed the cross-section by 1% on average, and moved the edge and peaks by at most 0.1 eV, though a faint peak can come or go. No larger cell was tried, and no second code has repeated a spectrum.", "lab_check": "Six measured peaks of crystalline β-Ga₂O₃, In₂O₃ and Mg(OH)₂ were compared with our nearest ones. On the scale that we had fixed beforehand, from the highest peaks of ZnO and MgO, r²SCAN's with a whole hole were 1.0 eV off on average, or 30% of the peaks' spacing, which misses our bar of 15%. That matched different peaks of MgO, so after seeing the spectra we set the scale here on ZnO alone. On it the miss is 0.5 eV (15%) with a whole hole in either functional, which is no fresh test. Half a hole does as well on the oxides, but gives no separate first peak in the hydroxide. The heights weren't checked, and we found no measured spectrum of a film like these or of a defect.", "series": "O K edges: oxygen vacancies in amorphous In–Zn oxide (In:Zn = 5:1)", "cell": {"name": "cell 6, site 100", "atoms_with_no_defect": "In60 Zn12 O102", "side_Å": 13.24, "film's_density_g/cm³": 6.63}, "charge": "+2", "metals_about_the_vacant_site_in_the_perfect_film": "In2Zn", "atoms_within_4_Å_of_the_defect_or_described_below,_by_their_numbers_in_this_cell,_xyz_in_Å": "the vacant site: 0.00 0.00 0.00; Zn 69: 0.00 -0.76 -1.96; O 77: 1.73 -0.54 -1.16; In 8: 2.02 1.37 -0.34; In 38: -2.52 0.22 0.14; O 145: -1.71 0.16 -1.90; O 156: -0.01 -2.25 1.30; Zn 65: -0.58 1.11 2.27; O 86: 1.16 1.68 1.62; O 168: 0.44 2.77 -0.74; O 89: -2.06 -0.28 2.17; O 129: -2.02 2.07 0.95; O 153: -0.24 -2.71 -1.86; O 137: 2.98 -0.56 1.29; O 122: -2.78 -1.82 -0.43; In 9: 2.03 -2.37 1.31; In 13: -1.33 -3.37 0.05; O 106: 0.50 -0.22 3.66; In 47: -0.96 -1.80 3.16; O 102: 0.94 -0.33 -3.74; In 35: 2.40 0.66 3.01", "O": "atom 122", "is": "the most changed O within 4 Å", "neighbours_(and_how_many_O_each_metal_has)": "In at 2.14 Å (5 O), In at 2.18 Å (6 O), In at 2.18 Å (6 O), In at 2.37 Å (6 O)", "from_the_defect_Å": 3.35, "in_the_perfect_film": "In at 2.09 Å (5 O), In at 2.09 Å (6 O), In at 2.11 Å (6 O)", "moved_from_there_Å": 0.4, "initial-state_shift_in_r²SCAN_eV": -0.08, "of_which_the_change_from_the_perfect_film_eV": 0.42, "absorption_in_the_perfect_film": {"cross-section_in_Mb_at_every_0.5_eV_from_528_eV": {"r²SCAN, whole hole": "0.00 0.00 0.00 0.00 0.02 0.05 0.13 0.26 0.47 0.71 0.88 0.88 0.75 0.66 0.59 0.56 0.61 0.75 0.83 0.83 0.79 0.70 0.62 0.60 0.58 0.56 0.55 0.44 0.32 0.25 0.23 0.25 0.27 0.28 0.30 0.33 0.40 0.45 0.44 0.43 0.43", "r²SCAN, half a hole": "0.00 0.00 0.01 0.02 0.06 0.10 0.18 0.30 0.49 0.70 0.88 0.93 0.82 0.66 0.63 0.67 0.70 0.78 0.92 1.04 1.02 0.88 0.78 0.74 0.73 0.79 0.73 0.54 0.38 0.31 0.31 0.32 0.32 0.32 0.34 0.39 0.45 0.47 0.48 0.49 0.46", "LAK, whole hole": "0.00 0.00 0.00 0.01 0.02 0.06 0.13 0.26 0.46 0.68 0.84 0.85 0.77 0.69 0.58 0.54 0.59 0.73 0.82 0.81 0.76 0.66 0.59 0.57 0.55 0.55 0.55 0.44 0.32 0.25 0.22 0.24 0.26 0.28 0.30 0.33 0.40 0.45 0.44 0.43 0.41"}, "peaks_in_eV_(and_Mb)": {"r²SCAN, whole hole": "533.2 (0.90), 537.2 (0.84), 546.6 (0.46)", "r²SCAN, half a hole": "533.4 (0.93), 537.7 (1.05), 540.6 (0.80)", "LAK, whole hole": "533.3 (0.86), 537.1 (0.83), 546.6 (0.45)"}, "edge_eV": {"r²SCAN, whole hole": 531.48, "r²SCAN, half a hole": 531.32, "LAK, whole hole": 531.48}, "mean_energy_eV": {"r²SCAN, whole hole": 538.44, "r²SCAN, half a hole": 538.54, "LAK, whole hole": 538.44}}, "absorption_with_the_defect": {"cross-section_in_Mb_at_every_0.5_eV_from_528_eV": {"r²SCAN, whole hole": "0.00 0.00 0.00 0.00 0.02 0.06 0.13 0.27 0.54 0.87 1.00 0.95 0.79 0.56 0.49 0.49 0.55 0.68 0.75 0.74 0.74 0.69 0.63 0.62 0.61 0.59 0.58 0.54 0.45 0.39 0.37 0.34 0.29 0.27 0.27 0.30 0.35 0.35 0.32 0.29 0.28", "r²SCAN, half a hole": "0.00 0.00 0.01 0.02 0.05 0.11 0.19 0.35 0.62 0.89 1.02 1.02 0.84 0.66 0.57 0.58 0.70 0.80 0.80 0.85 0.89 0.85 0.79 0.76 0.76 0.77 0.75 0.65 0.54 0.51 0.48 0.41 0.35 0.32 0.33 0.39 0.40 0.37 0.34 0.32 0.32", "LAK, whole hole": "0.00 0.00 0.00 0.00 0.02 0.06 0.14 0.28 0.55 0.87 0.96 0.91 0.78 0.58 0.51 0.49 0.54 0.65 0.72 0.70 0.70 0.65 0.59 0.58 0.58 0.57 0.57 0.54 0.46 0.40 0.36 0.33 0.29 0.27 0.27 0.31 0.35 0.34 0.31 0.28 0.28"}, "peaks_in_eV_(and_Mb)": {"r²SCAN, whole hole": "533.0 (1.00), 537.0 (0.75), 546.2 (0.35)", "r²SCAN, half a hole": "533.3 (1.04), 537.9 (0.89), 545.9 (0.40)", "LAK, whole hole": "532.9 (0.96), 537.0 (0.72), 546.1 (0.35)"}, "edge_eV": {"r²SCAN, whole hole": 531.44, "r²SCAN, half a hole": 531.22, "LAK, whole hole": 531.42}, "mean_energy_eV": {"r²SCAN, whole hole": 538.25, "r²SCAN, half a hole": 538.33, "LAK, whole hole": 538.23}}, "change_from_the_perfect_film_eV": {"edge": {"r²SCAN, whole hole": -0.04, "r²SCAN, half a hole": -0.1, "LAK, whole hole": -0.06}, "mean energy": {"r²SCAN, whole hole": -0.19, "r²SCAN, half a hole": -0.21, "LAK, whole hole": -0.21}}, "run_times": ["r²SCAN ground state, with core levels and field gradients, in VASP, 2 runs (173 to 174 atoms): 508 to 717 s each on 16 vCPUs (AMD EPYC).", "r²SCAN single point with a core hole, and its absorption at that density, in VASP, 2 runs (173 to 174 atoms): 2,484 to 2,614 s each on 16 vCPUs (AMD EPYC, Intel Xeon).", "r²SCAN single point with half a core hole, and its absorption at that density, in VASP, 2 runs (173 to 174 atoms): 1,813 to 2,099 s each on 16 vCPUs (AMD EPYC, Intel Xeon).", "LAK single point with a core hole, and its absorption at that density, in VASP, 2 runs (173 to 174 atoms): 1,549 to 2,066 s each on 16 vCPUs (AMD EPYC, Intel Xeon).", "LAK ground state, with core levels and field gradients, in VASP, 2 runs (173 to 174 atoms): 767 to 874 s each on 16 vCPUs (Intel Xeon)."]}